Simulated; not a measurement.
{"step": "Me-amd* + HCOOH* → HMe-amd* + HCOO*", "abbreviations": {"HMe-amd": "N,N'-dimethylacetamidine, C4H10N2", "Me-amd": "N,N'-dimethylacetamidinate, C4H9N2"}, "face": "Cu(111)", "about": "Part of a network of reactions for the thermal atomic layer deposition of Cu on itself. The slab was cut from the crystal at rev-vdW-DF2's lattice (a = 3.608 Å), and is 6.2 Å thick, with its lowest 50% of atoms held. In rev-vdW-DF2's tests of this slab with Cl, CO and an adatom, a finer k-mesh than the energies' moved an energy of adsorption by up to 0.02 eV (1.4%), a wider cell (where the site was the same) by 0.03 eV (2.2%), and more held layers by 0.04 eV (3.0%), where the percentages are of those energies' mean size.", "method": "Plane-wave PAW DFT in our DFT code. rev-vdW-DF2 made the structures and vibrations, from starts that learned potentials proposed, and r²SCAN+rVV10, optB88-vdW and RPBE are single points on those structures. optB88-vdW is close kin to rev-vdW-DF2, so their agreement shows little, and RPBE has no dispersion, so it binds large fragments too weakly. A star marks what is adsorbed. Each fragment is alone in its cell on a clean face, where a film that grows is crowded and rough. Energies are electronic, with no zero-point energy unless they say so. The slab is Cu64, with its lowest 32 atoms held, in a cell of 0.90 nm² by 25 Å, with a dipole correction. Its k-mesh is 2×2 shifted for structures and 4×4 shifted for energies, which are extrapolated from a Gaussian smearing of 0.2 eV. Each energy had a search for lower electronic states. rev-vdW-DF2's also tested for a magnet, and the other methods have spin only where it found one. Wavenumbers are with the slab held still, so by the reduced mass the stretch of a bond to one of its atoms is too low, by up to about half where that atom is much the lighter. Reactants and products are each at their lowest found, and apart, from runs that aren't among those timed here. Atoms count as bonded within 1.22 times the sum of their covalent radii plus 0.1 Å, and hollows of different stacking aren't told apart.", "search": "The learned potential PET-MAD began 18 scans and 40 guesses with the bonds half made, and refined the lowest, which it also tried at 24 other places. Another learned potential climbed from 32 copies of the lowest tops. DFT tried 4 of the lowest paths, and a lower one may exist. Moves between sites and conformers are taken to be faster than the step. One calculator jumped between all these structures, which is the likely cause of any warning on its trajectory's energy.", "known_errors": ["Against 15 barriers of small molecules on Ru, Rh, Ir and NiAl, derived from measurements (three are those of functionals that match molecular beams, one of them RPBE), the mean absolute error was 0.41 eV (46% of the mean size) in rev-vdW-DF2, 0.50 (55%) in r²SCAN+rVV10, 0.35 (39%) in optB88-vdW and 0.16 (18%) in RPBE. On average rev-vdW-DF2 put the 7 from the gas 0.56 eV (77%) too low, the 5 splittings on the surface 0.29 eV (31%) too low and the 3 recombinations 0.28 eV (22%) too high. In rev-vdW-DF2, 29 differences between them of over 0.2 eV (0.87 on average) were 58% off, and 86% had the right sign. So rev-vdW-DF2 missed our pass mark (0.2 eV and 25%, with differences under 50% off and 85% right in sign). RPBE met it. Trends between faces are barely tested. No measured case had a halogen, a precursor or a large ligand, or was on Mo or a silicide.", "A random 162 steps were searched again on PET-MAD alone, about three times as hard and from another seed. In rev-vdW-DF2 its top was over 0.1 eV lower (about 14% of a typical barrier) in 24, and that much higher in 11. Only 10 of the lower ones were converged saddles that lead to the products, and those were at most 0.5 eV lower.", "As a test of the program alone, VASP made r²SCAN+rVV10 single points on the same structures for 1099 steps of smaller fragments without spin. Its barriers differed from our DFT code's by a mean 0.004 eV (0.6% of their mean size), and by at most 0.03."], "outcome": "The top is a saddle that was converged on DFT's forces, with a negative curvature along its mode. DFT relaxations from its two sides gave the structures before and after it. Those could stop at 0.05 eV/Å, so either may be a shelf and no true minimum.", "top_above_the_reactants_eV": {"rev-vdW-DF2": -0.01, "r²SCAN+rVV10": -0.02, "optB88-vdW": -0.04, "RPBE": 0.27, "range": "0.31 eV, of values near zero (0.03 eV without RPBE)"}, "reaction_energy_eV": {"rev-vdW-DF2": -0.39, "r²SCAN+rVV10": -0.42, "optB88-vdW": -0.43, "RPBE": -0.42, "range": "0.04 eV, 10% of their mean size (0.04 eV without RPBE)", "signs": "agree"}, "rates": {"about": "By transition-state theory, at kT/h over the highest in free energy of the top and the two sides, with no tunnelling, diffusion or count of equivalent paths. Where two fragments meet, a constant is per site, and is to be multiplied by both coverages. The adsorbate's atoms vibrate harmonically on a rigid slab, with imaginary modes and those under 50 cm⁻¹ raised to that, which understates the entropy of what is loosely bound.", "°C": [200, 300, 400], "forward": {"rev-vdW-DF2_zero_point_change_to_the_top_eV": -0.07, "rev-vdW-DF2_prefactor_over_the_top_at_300_°C_per_s": "2.8e+11", "log10_rate_constant_per_s": {"rev-vdW-DF2": [12.3, 12.2, 12.0], "r²SCAN+rVV10": [12.4, 12.2, 12.1], "optB88-vdW": [12.7, 12.5, 12.3], "RPBE": [9.3, 9.7, 9.9], "range": [3.4, 2.8, 2.4], "range_without_RPBE": [0.4, 0.3, 0.3]}}, "backward": {"rev-vdW-DF2_zero_point_change_to_the_top_eV": -0.1, "rev-vdW-DF2_prefactor_over_the_top_at_300_°C_per_s": "5.9e+11", "log10_rate_constant_per_s": {"rev-vdW-DF2": [8.8, 9.3, 9.7], "r²SCAN+rVV10": [8.6, 9.1, 9.5], "optB88-vdW": [8.8, 9.3, 9.7], "RPBE": [5.5, 6.6, 7.4], "range": [3.3, 2.7, 2.3], "range_without_RPBE": [0.2, 0.2, 0.2]}}}, "in_rev-vdW-DF2": {"apart": {"Me-amd*": "N to 1 Cu (×2)", "HCOOH*": "O to 1 Cu", "HMe-amd*": "N to 1 Cu", "HCOO*": "O to 1 Cu (×2)"}, "along_the_path": {"before": {"eV_against_the_top_on_the_structures_mesh": -0.02, "parting_O19–H20_Å": 1.04, "forming_N11–H20_Å": 1.68, "bonded": "N to 1 Cu (×2)"}, "top": {"eV_against_the_top_on_the_structures_mesh": 0.0, "parting_O19–H20_Å": 1.15, "forming_N11–H20_Å": 1.39, "bonded": "N to 1 Cu (×2); O to 1 Cu"}, "after": {"eV_against_the_top_on_the_structures_mesh": -0.46, "parting_O19–H20_Å": 3.65, "forming_N11–H20_Å": 1.03, "bonded": "N to 1 Cu; O to 1 Cu (×2)"}}, "at_the_top": {"bonds_to_the_slab_Å": {"N5–Cu(s)": [2.01], "N11–Cu(s)": [2.07], "O16–Cu(s)": [2.15]}, "own_bonds_Å": {"C1–N5": 1.46, "N5–C6": 1.31, "C6–C7": 1.51, "C6–N11": 1.38, "N11–C12": 1.47, "O16–C17": 1.25, "C17–O19": 1.29, "O19–H20": 1.15}, "bader_charge_e": -0.58, "bader_charges_e": {"C1": 0.32, "N5": -1.12, "C6": 0.98, "C7": 0.01, "N11": -1.09, "C12": 0.3, "O16": -1.18, "C17": 1.59, "O19": -1.15}, "work_function_eV": {"clean": 5.02, "with_it": 3.65}, "d_band_centre_of_the_bonded_atoms_when_clean_eV": -2.44, "largest_move_of_a_slab_atom_Å": 0.17, "wavenumbers_cm-1": "545i 42 49 64 87 98 103 125 130 175 188 192 195 213 250 269 287 341 413 516 521 578 699 749 802 966 982 1002 1018 1074 1091 1102 1119 1132 1272 1290 1322 1345 1353 1375 1403 1407 1424 1427 1434 1444 1457 1528 1539 1634 2875 2894 2905 2946 2949 2955 2975 2980 3016 3061", "structure_Å": "C1 0.00 0.00 2.84; H2 -0.06 0.25 3.91; H3 0.80 0.61 2.39; H4 0.30 -1.06 2.72; N5 -1.25 0.29 2.13; C6 -2.39 0.01 2.72; C7 -2.45 -0.84 3.96; H8 -1.54 -1.43 4.10; H9 -3.30 -1.53 3.90; H10 -2.61 -0.22 4.86; N11 -3.55 0.54 2.21; C12 -4.81 0.18 2.87; H13 -4.77 0.37 3.96; H14 -5.61 0.81 2.45; H15 -5.08 -0.87 2.70; O16 -5.20 3.51 2.15; C17 -4.27 3.66 2.97; H18 -4.27 4.53 3.65; O19 -3.25 2.88 3.12; H20 -3.38 1.88 2.55; Cu(s) -1.11 0.72 0.17; Cu(s) -3.70 0.70 0.15; Cu(s) -4.98 2.95 0.08"}}, "notes": ["In optB88-vdW the top lies below the reactants or the products, so the barrier is only the rise to the higher of those."], "run_times": ["a search for a fragment's poses with the learned potential PET-MAD (79 atoms): 983 s on 16 vCPUs (Intel Xeon).", "a search for a step's saddles with the learned potential PET-MAD (84 atoms): 1,525 s on 16 vCPUs (AMD EPYC).", "rev-vdW-DF2 search for a saddle and its ends in our DFT code, with the learned potential PET-MAD choosing the steps, 2 runs (84 atoms): 313 to 1,156 s each on 16 vCPUs (AMD EPYC).", "rev-vdW-DF2 relaxation of a slab in our DFT code (64 atoms): 33 s on 16 vCPUs (AMD EPYC).", "rev-vdW-DF2 single point on a slab in our DFT code, with a search for lower electronic states, 3 runs (64 to 84 atoms): 22 to 540 s each on 16 vCPUs (AMD EPYC, Intel Xeon).", "r²SCAN+rVV10 single point on a slab in our DFT code, with a search for lower electronic states, 2 runs (64 to 84 atoms): 210 to 269 s each on 16 vCPUs (AMD EPYC, Intel Xeon).", "optB88-vdW single point on a slab in our DFT code, with a search for lower electronic states, 2 runs (64 to 84 atoms): 73 s each on 16 vCPUs (AMD EPYC, Intel Xeon).", "RPBE single point on a slab in our DFT code, with a search for lower electronic states, 2 runs (64 to 84 atoms): 50 to 65 s each on 16 vCPUs (AMD EPYC).", "searches for saddles and their ends with a learned potential, and not DFT (84 atoms): 21 s on one shared H100.", "rev-vdW-DF2 force constants of an adsorbate by finite differences in our DFT code, 4 runs (84 atoms): 409 to 655 s each on 16 vCPUs (AMD EPYC, Intel Xeon)."]}